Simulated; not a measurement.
{"formula": "AlV3O9", "space_group": "C2/c", "property": "point defect", "of": {"defect": "Al vacancy"}, "method": {"name": "HSE06 supercell at one k-point, with the atoms held where r²SCAN left them after a search in PBEsol, and corrected for its size", "program": "VASP 6.6.1, with our DFT code for the band gap and the permittivities, and pydefect 0.10.1 for the correction"}, "notes": ["Charges from +3 to −3 were calculated, in a supercell of 78 atoms whose images lie 9.8 Å apart. There, at one mean-value k-point, away from Γ, VASP relaxed 55 defect structures with PBEsol, and then, with r²SCAN, the best at each charge that the defect held. A relaxation stops, often at its first step in the second functional, once it is predicted to gain under 4 meV more in the first or 8 meV in the second, and that gain is counted. One that runs out of steps may have up to 50 meV left. The size correction (after Kumagai and Oba) uses a static permittivity of 8.2 to 9.3 by axis.", "The remaining notes are on the crystal's structure and ground state.", "In our tests on thirteen oxides of pentavalent V, the gap in r²SCAN was from 13% narrower than the measured one to 30% wider, and more often wider."], "caution": "Some of these results are doubtful; see the notes after them.", "structure": {"cell": {"a": 13.834, "b": 6.854, "c": 9.838, "beta": 125.85}, "sites": [["Al", "4c", 0.25, 0.25, 0], ["V", "4e", 0, 0.4858, 0.25], ["V", "8f", 0.1248, 0.1031, 0.1823], ["O", "4a", 0, 0, 0], ["O", "8f", 0.0734, 0.3337, 0.1939], ["O", "8f", 0.1033, 0.3762, 0.9076], ["O", "8f", 0.1693, 0.0355, 0.8476], ["O", "8f", 0.2333, 0.1294, 0.1586]], "relaxed_in": "r²SCAN", "starting_structure": "a calculated one from the Alexandria database"}, "values": {"stable_charges": null, "transition_levels": null}, "ground_state": {"method": "r²SCAN", "program": "our DFT code", "energy_above_hull_meV_per_atom": 7, "magnetic_order": "none"}, "notes_on_the_results": {"notes": ["VASP then ran HSE06 on eight of the defect's structures and on the perfect cell, with the atoms held. Those are the states that were stable in r²SCAN or might become so, and the hybrid hasn't tested any other charge. The valence-band top is the perfect cell's highest level, moved by r²SCAN's step from its k-point to the true top, and the gap of 3.9 eV is HSE06's by our DFT code.", "Its levels in HSE06 aren't settled, since not every run finished soundly.", "Counting from the valence-band top, the study from r²SCAN's energies, in the same gap, has (+3/+2) at 0.49 eV; (+2/0) at 1.20 eV; (0/−3) at 2.34 eV. Not all of that study's levels are settled.", "These further numbers aren't settled. By HSE06's own states, at +3, +2, +1, 0, −1, −2 and −3, (+3/+2) lies 0.28 eV above the valence-band top, (+2/0) lies 1.23 eV above the valence-band top, the metastable (−2/−3) lies 1.47 eV above the valence-band top and (0/−3) lies 1.50 eV below the conduction-band bottom."], "on_the_method": {"known_error": "This sort of defect wasn't checked systematically, but donors' levels deeper than 0.1 eV were 0.3 eV from measured ones on average, and anion vacancies' 0.5 eV."}}, "run_times": {"this_property": ["Our DFT code, r²SCAN single point (26 atoms, 30 k-points): 6 s on 4 vCPUs (AMD EPYC 9R45).", "Our DFT code, HSE06 single point with band energies (26 atoms, 30 k-points, bands at 2 k-points): 2.6 min on 16 vCPUs (AMD EPYC).", "Our DFT code, r²SCAN single point with band energies (26 atoms, 60 k-points, bands at 4 k-points): 9 s on 16 vCPUs (AMD EPYC).", "Our DFT code, r²SCAN DFPT Γ-point phonons, permittivity and Born charges with their ground state (26 atoms, 45 k-points, further k-points of its own for the field's response): 61 s on 16 vCPUs (AMD EPYC).", "pydefect, finite-size charge corrections, 70 runs: 2 to 5 s each on 4 vCPUs, summing to 3.0 min.", "Its runs, timed or not, include those on the perfect crystal, and the semilocal search for the defect's structures."]}}